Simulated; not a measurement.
{"formula": "V12WAl3", "space_group": "Pmmm", "property": "magnetic moments under pressure", "method": {"name": "r²SCAN, from cells of slightly less and more volume with the shape and atoms relaxed, at 0 K", "program": "dft", "known_error": "In our tests of r²SCAN on three strongly magnetic metals, the net moment's fall with pressure was within 12% of the measured one in two of them, but three times too small in YFe₂, and in 29 crystals whose d ln m/d ln V was 1 or more, another meta-GGA found no magnetic order in half, and typically differed by a factor of two in the rest."}, "notes": ["The values leave out spin–orbit coupling."], "caution": "Some of these results are doubtful; see the notes after them.", "values": {"log_moment_slope_with_log_volume": null, "hydrostatic_bulk_modulus_GPa": null}, "structure": {"cell": {"a": 4.777, "b": 4.844, "c": 9.524}, "sites": [["V", "2i", 0.253, 0, 0], ["V", "2j", 0.2634, 0, 0.5], ["V", "2r", 0, 0.5, 0.1269], ["V", "2r", 0, 0.5, 0.3761], ["V", "4v", 0.5, 0.2524, 0.2501], ["W", "1f", 0.5, 0.5, 0], ["Al", "1h", 0.5, 0.5, 0.5], ["Al", "2q", 0, 0, 0.251]], "relaxed_in": "r²SCAN", "starting_structure": "a calculated one from the Alexandria database"}, "ground_state": {"method": "r²SCAN", "program": "dft", "energy_above_hull_meV_per_atom": 84, "magnetic_order": "antiferromagnetic", "kind_of_order_is_decided_in_this_method": false}, "notes_on_the_results": {"notes": ["Under pressure the cell's shape doesn't follow smoothly, so the numbers that follow may be far off, and don't count as results. With 2% less and more volume (steps of 0.02 in ln V), and the shape and atoms relaxed, in the same magnetic order, the pressure changes by +3.56 and −2.99 GPa, which is a bulk modulus of 164 GPa. Each 1% of volume changes a by 0.33%, b by 0.23% and c by 0.44%. The integral of the spin density's size, which is 0.14 μB per atom, changes by −65.53% when squeezed and by +63.89% when stretched, so d ln m/d ln V is 32.36.", "Its elastic constants didn't settle whether the structure is mechanically stable, and these results are for it with its symmetry kept.", "The remaining notes are on the crystal's structure and ground state.", "The magnetic order is undecided, since the lowest states are too close to rank with confidence. Only some starts reach its moments, and DFT often gives such a metal moments that the real one lacks, so this one's may not be real."]}, "run_times": {"this_property": ["r²SCAN relaxation in a fixed cell, 10 runs (32 atoms, 243 k-points, spin-polarised): from 3.4 min (5 steps) to 14 min (6 steps) on 16 vCPUs, summing to 76 min."]}}